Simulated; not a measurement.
{"formula": "InRuSbO6", "space_group": "P4_2nm", "property": "orbital make-up of the electronic states", "method": {"name": "r²SCAN, with Löwdin's projections of the states", "program": "our DFT code", "known_error": "In our tests on 61 crystals, our DFT code and VASP agreed within 0.05 eV on a centre and 1 point on a share nine times in ten, but another choice of orbitals often changes a share by 10 to 60% of itself, and typically moves a centre by 0.1 eV, or by 0.3 for an early metal's d and 0.7 for a metal's p."}, "notes": ["Our DFT code projects the states on free atoms' orbitals, made orthogonal by Löwdin's method, and our own script averages over energy, so counts and shares are approximate.", "A shell's centre is the mean energy of the middle 80% of its filled states, over all its element's atoms, and its marks are the means around their 10% and 90% points. Its count includes its share of the bonds, so a formally empty shell has one too.", "What a shell has below the lowest energy that is counted, as in the 2s bands of N, O and F, is left out, so its count can be short.", "Energies are from the valence-band top, and states are counted down to −12 eV, or −17 for In 5s and Sb 5s. A shell may have gaps between its marks, so its centre is a mean and needn't be a level. Weight in a distant band can pull a mark far out, and the centre too.", "The shares of the highest filled and the lowest empty state are means over any states that are degenerate with them. Those within 0.3 eV can differ, since a flatter band nearby can outweigh that state.", "The rest of the states lies in shells that aren't named, such as most elements' outer s, or in no orbital, as between the atoms. Most metals' empty p shells aren't projected on, so their neighbours' counts and shares take in part of that weight.", "These states are calculated without spin–orbit coupling, which would split In 5p and Sb 5p.", "The remaining notes are on the crystal's structure and ground state.", "The magnetic orders were compared without spin–orbit coupling, which is strong on Ru, and can change which is lowest.", "r²SCAN can choose the wrong magnetic order, or give one to a crystal that really has none."], "caution": "The crystal's structure or ground state is in some doubt; see the notes after the results.", "values": {"filled_shells": {"In 5s": {"electrons_per_atom": 0.5, "centre_eV": -6.32, "lower_mark_eV": -8.1, "upper_mark_eV": -2.6}, "In 5p": {"electrons_per_atom": 0.7, "centre_eV": -4.82, "lower_mark_eV": -7.0, "upper_mark_eV": -2.4}, "Ru 4d": {"electrons_per_atom": 5.8, "centre_eV": -3.29, "lower_mark_eV": -6.8, "upper_mark_eV": -0.4}, "Sb 5s": {"electrons_per_atom": 0.8, "centre_eV": -9.19, "lower_mark_eV": -9.9, "upper_mark_eV": -4.4}, "Sb 5p": {"electrons_per_atom": 1.1, "centre_eV": -5.92, "lower_mark_eV": -7.3, "upper_mark_eV": -3.1}, "O 2p": {"electrons_per_atom": 4.9, "centre_eV": -3.88, "lower_mark_eV": -7.0, "upper_mark_eV": -1.7}}, "shares_within_0.3_eV_of_the_valence_band_top_percent": {"Ru 4d": 72, "O 2p": 21, "Sb 5s": 2, "Sb 5p": 2, "In 5s": 1, "In 5p": 1, "the rest": 2}, "shares_within_0.3_eV_of_the_conduction_band_bottom_percent": {"Ru 4d": 69, "O 2p": 24, "Sb 5p": 2, "In 5p": 1, "In 5s": 1, "Sb 5s": 1, "the rest": 2}, "shares_of_the_highest_filled_state_percent": {"Ru 4d": 70, "O 2p": 23, "Sb 5s": 2, "Sb 5p": 2, "the rest": 3}, "shares_of_the_lowest_empty_state_percent": {"Ru 4d": 68, "O 2p": 23, "In 5s": 2, "Sb 5s": 2, "In 5p": 1, "Sb 5p": 1, "the rest": 2}}, "structure": {"cell": {"a": 4.69, "c": 9.576}, "sites": [["In", "2a", 0, 0, 0], ["Ru", "2a", 0, 0, 0.3346], ["Sb", "2a", 0, 0, 0.6672], ["O", "4c", 0.1827, 0.1827, 0.499], ["O", "4c", 0.1999, 0.1999, 0.1738], ["O", "4c", 0.2029, 0.2029, 0.8236]], "relaxed_in": "r²SCAN", "starting_structure": "a calculated one from the Alexandria database"}, "ground_state": {"method": "r²SCAN", "program": "our DFT code", "energy_above_hull_meV_per_atom": 45, "magnetic_order": "antiferromagnetic"}, "notes_on_the_results": {"notes": ["The remaining notes are on the crystal's structure and ground state.", "Without a U, the gap in r²SCAN of a compound with moments on an open d shell can be several times too narrow."]}, "run_times": {"this_property": ["Our DFT code, r²SCAN single point with density of states (36 atoms, 5×5×5 k-mesh, 9×9×9 k-mesh for the density of states, spin-polarised): 2.1 min on 16 vCPUs (AMD EPYC)."]}}